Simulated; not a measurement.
{"formula": "LaScZn10", "space_group": "Pmmm", "property": "electric field gradients and quadrupole couplings", "method": {"name": "r²SCAN", "program": "dft", "known_error": "In our tests on 74 crystals, 83 quadrupole couplings of various elements lay typically 10% from the measured ones, and within 25% four times in five, though small ones can be far off."}, "notes": ["The gradients are for atoms at rest. Vzz is the tensor's principal value of largest size. A coupling is the size of eQVzz/h, for the isotope's tabulated quadrupole moment Q (Stone, IAEA, INDC(NDS)-0833, 2021). A site's number counts its element's sites in the structure's order."], "caution": "Some of these results are doubtful; see the notes after them.", "structure": {"cell": {"a": 4.166, "b": 5.278, "c": 9.131}, "sites": [["La", "1a", 0, 0, 0], ["Sc", "1g", 0, 0.5, 0.5], ["Zn", "1d", 0.5, 0, 0.5], ["Zn", "1f", 0.5, 0.5, 0], ["Zn", "2q", 0, 0, 0.3463], ["Zn", "2r", 0, 0.5, 0.1833], ["Zn", "4v", 0.5, 0.2538, 0.2581]], "relaxed_in": "r²SCAN", "starting_structure": "a calculated one from the Alexandria database"}, "values": {"sites": {"La": {"Vzz_1e21_V_per_m2": 1.55, "asymmetry": 0.15, "isotope": "139La", "quadrupole_coupling_size_MHz": 7.72, "highest_NQR_line_MHz": 1.65}, "Sc": {"Vzz_1e21_V_per_m2": 1.48, "asymmetry": 0.45, "Vzz_axis": "along a", "isotope": "45Sc", "quadrupole_coupling_size_MHz": 7.85, "highest_NQR_line_MHz": 1.65}, "Zn1": {"Vzz_1e21_V_per_m2": -1.17, "asymmetry": 0.12, "isotope": "67Zn", "quadrupole_coupling_size_MHz": 3.45, "highest_NQR_line_MHz": 1.03}, "Zn2": {"Vzz_1e21_V_per_m2": -1.93, "asymmetry": 0.39, "isotope": "67Zn", "quadrupole_coupling_size_MHz": 5.69, "highest_NQR_line_MHz": 1.66}, "Zn3": {"Vzz_1e21_V_per_m2": -2.44, "asymmetry": 0.06, "isotope": "67Zn", "quadrupole_coupling_size_MHz": 7.2, "highest_NQR_line_MHz": 2.16}, "Zn4": {"Vzz_1e21_V_per_m2": -3.24, "asymmetry": 0.03, "isotope": "67Zn", "quadrupole_coupling_size_MHz": 9.57, "highest_NQR_line_MHz": 2.87}, "Zn5": {"Vzz_1e21_V_per_m2": 0.87, "asymmetry": 0.42, "isotope": "67Zn", "quadrupole_coupling_size_MHz": 2.56, "highest_NQR_line_MHz": 0.745}}}, "ground_state": {"method": "r²SCAN", "program": "dft", "energy_above_hull_meV_per_atom": 38, "magnetic_order": "none"}, "notes_on_the_results": {"notes": ["At La, Zn1, Zn2, Zn3, Zn4 and Zn5, a coarser mesh of k-points may change the gradient by up to a quarter, or by 0.04 × 10²¹ V/m² where it is small."]}, "run_times": {"this_property": ["r²SCAN single point with electric field gradients (12 atoms, 880 k-points): 16 s on 16 vCPUs (AMD EPYC).", "r²SCAN single point with electric field gradients (12 atoms, 432 k-points): 38 s on 4 vCPUs (AMD EPYC).", "Together these used 6.8 vCPU-minutes."]}}